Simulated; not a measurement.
{"formula": "ZrPd5P", "space_group": "P4/mmm", "property": "relaxed structure and formation energy", "method": {"name": "r²SCAN", "program": "dft", "known_error": "On alloys and other crystals with few anions or none in our tests, it missed measured formation enthalpies by 0.05 eV per atom and volumes by 1.5% on average. Its competing phases and elements may have used one too. Put on one zero, their energies agreed within 0.13 meV per atom in nine of ten, but about one magnetic run in fifty ended in another state."}, "notes": ["A learned potential took the relaxation's first steps, and DFT finished it. No distortion of lower symmetry was looked for, except any that an order of spins or orbitals brings, so the crystal may be unstable against one.", "The hull is built from a list of measured and predicted phases of these elements, in the same method. Most of those were relaxed by a learned potential and then loosely by DFT, which in a few left the potential's cell as it was.", "In our tests the cohesive energies of 22 transition metals missed by 0.4 eV per atom on average, and a compound carries its elements' errors in proportion.", "The states at the Fermi level are averaged over about 0.1 eV.", "A label such as Pd1 counts that element's sites, in the structure's order.", "Our list of phases has no other structure of this formula, so none was compared."], "values": {"formation_energy_eV_per_atom": -0.723, "energy_above_hull_meV_per_atom": 0, "cohesive_energy_eV_per_atom": 4.95, "band_gap_eV": 0.0, "states_at_fermi_level_per_eV_per_atom": 0.36, "unenhanced_sommerfeld_coefficient_mJ_per_K2_per_mol_of_atoms": 0.86, "density_g_per_cm3": 9.91, "volume_Å3_per_atom": 15.67, "magnetic_order": "none", "dimensions_of_bonding": 3, "is_polar": false, "nearest_neighbours_Å": {"Pd–P": 2.45, "Zr–Pd": 2.82}, "neighbours": {"Zr": "12 Pd (4 at 2.82 and 8 at 2.84 Å) [cuboctahedron]", "Pd1": "4 Zr at 2.82 Å and 8 Pd at 2.84 Å [cuboctahedron]", "Pd2": "2 P at 2.45 Å (109° apart), 7 Pd (4 at 2.82, 2 at 2.84 and 1 at 2.86 Å) and 2 Zr at 2.84 Å", "P": "8 Pd at 2.45 Å [PPd₈ cube]"}, "shortest_distances_of_other_pairs_Å": {"Zr–Zr": 3.98}, "lowest_mixture_of_other_formulas": [{"formula": "Pd3P", "space_group": "Pnma", "share_of_atoms": 0.449, "formation_energy_eV_per_atom": -0.509, "structure_is_from": "the Materials Project"}, {"formula": "ZrPd3", "space_group": "P6_3/mmc", "share_of_atoms": 0.449, "formation_energy_eV_per_atom": -0.847, "structure_is_from": "the Materials Project"}, {"formula": "Zr3Pd4P3", "space_group": "Pnma", "share_of_atoms": 0.102, "formation_energy_eV_per_atom": -1.114, "structure_is_from": "the Materials Project"}], "energy_above_that_mixture_meV_per_atom": -1}, "structure": {"cell": {"a": 3.982, "c": 6.918}, "sites": [["Zr", "1a", 0, 0, 0], ["Pd", "1c", 0.5, 0.5, 0], ["Pd", "4i", 0, 0.5, 0.2934], ["P", "1d", 0.5, 0.5, 0.5]], "relaxed_in": "r²SCAN", "before_relaxation": {"source": "a calculated one from the Alexandria database", "space_group": "P4/mmm", "cell": {"a": 4.018, "c": 6.954}, "sites": [["Zr", "1a", 0, 0, 0], ["Pd", "1c", 0.5, 0.5, 0], ["Pd", "4i", 0, 0.5, 0.2939], ["P", "1d", 0.5, 0.5, 0.5]]}}, "notes_on_the_results": {"notes": ["The formation energy is relative to ω-Zr (lower in r²SCAN than its usual form), fcc Pd (ferromagnetic in r²SCAN, unlike the real metal; the moments lower that metal by about 10 meV per Pd atom) and black P (measured enthalpies usually start from red P or else from white P, which lies higher).", "The relaxed crystal is itself among the listed phases, one from Alexandria.", "No lower state came from starting with parallel spins."]}, "run_times": {"relaxation_and_ground_state": ["The learned potential PET-MAD, first guess at the structure, which DFT may not use (7 atoms): 28 s on 4 vCPUs (AMD EPYC).", "r²SCAN single point, 5 runs (7 atoms): from 6 s (294 k-points, light settings) to 10 s (294 k-points, spin-polarised, light settings) on 4 vCPUs (AMD EPYC), summing to 44 s.", "r²SCAN relaxation (7 atoms, 384 k-points, 6 steps): 14 s on 4 vCPUs (AMD EPYC).", "r²SCAN single point with band energies (7 atoms, 384 k-points, bands at 205 k-points): 28 s on 4 vCPUs (AMD EPYC).", "Together these used 7.6 vCPU-minutes."]}}